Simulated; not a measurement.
{"formula": "CaPd6Au2", "space_group": "P4_2/mnm", "property": "optical response and colour of a metal", "method": {"name": "r²SCAN", "program": "dft", "known_error": "In our tests on 21 metals, its reflectance near 633 nm missed the measured one by 4 percentage points in the median, but by 19 to 28 in copper, TiN and AuAl₂, and in an earlier test by 38 in VN."}, "notes": ["The spectrum is that of independent particles, without local fields or spin–orbit coupling. The free electrons' damping isn't calculated, but taken as 0.1 eV. The transitions between bands are smeared by 0.1 eV, and their lifetimes, which would smooth peaks and dips, are left out.", "A reflectance is a flat surface's at normal incidence, and the colour is that of its mirror reflection in daylight. They and ε are means over polarisations. The film is free-standing and has that mean ε, and the sunlight is AM1.5G. The sphere is far smaller than the wavelength, and a value for a range is a mean over photon energy.", "r²SCAN puts the filled d bands of Au too high, so any transitions from them begin too low, in a true metal by some tenths of an eV.", "The lowest plasmon is taken as the first energy at which ε₁ rises through zero with an ε₂ under 2, or under 5 if that zero is sharp."], "structure": {"cell": {"a": 8.508, "c": 4.077}, "sites": [["Ca", "2a", 0, 0, 0], ["Pd", "4f", 0.3317, 0.3317, 0], ["Pd", "8i", 0.0032, 0.3376, 0], ["Au", "4g", 0.3256, 0.6744, 0]], "relaxed_in": "r²SCAN", "starting_structure": "a calculated one from the Alexandria database"}, "values": {"unscreened_plasma_energy_of_free_electrons_eV": 3.73, "least_unscreened_plasma_energy_over_polarisations_eV": 3.65, "polarisation_of_plasmon_and_onset": "none, as they are those of the mean ε", "lowest_plasmon_eV": null, "interband_onset_eV": null, "reflectance_percent": {"450 nm": 50, "550 nm": 55, "633 nm": 58, "650 nm": 58}, "permittivity_at_633_nm": {"ε1": -5.5, "ε2": 17}, "interband_ε2": {"0.5 eV": 84, "0.75 eV": 45, "1 eV": 35, "1.25 eV": 26, "1.5 eV": 22, "2 eV": 16, "3 eV": 11, "5 eV": 6.1}, "plasmonic_quality_−ε1/ε2_at_633_nm": 0.33, "colour_CIELAB": {"L*": 79, "a*": 0, "b*": 5, "C*": 5}, "sunlight_absorbed_by_an_opaque_piece_percent": 38, "daylight_through_a_10_nm_film_percent": 29, "width_of_hyperbolic_range_eV": 0.0, "absorption_of_a_small_sphere_in_water_um2_per_um3": {"400 to 700 nm": 20, "700 to 1350 nm": 5.5}, "mean_interband_ε2_from_800_to_2500_nm": 38}, "ground_state": {"method": "r²SCAN", "program": "dft", "energy_above_hull_meV_per_atom": 15, "magnetic_order": "none"}, "notes_on_the_results": {"notes": ["The free electrons' plasma energy is 3.73 eV (3.8 across c and 3.7 along c). The mean ε₁ first rises through zero at 8.01 eV, but with an ε₂ of 2.4 that is too damped to count as a plasmon. With such a loss a zero counts only if its width is under a fifth of its energy, and this one's width is 3.75 eV. The mean ε has no plasmon up to 24 eV.", "The mean ε₂ of the transitions between bands is already over 1 at 0.3 eV, the lowest energy that is looked at, so no onset is given.", "At 633 nm, depending on the polarisation, it reflects 56% across c and 62% along c, a contrast of 6 points.", "The absorption of a small sphere of it in water has no strong, clear peak between 0.5 and 5 eV, but rises to 77 μm² per μm³ by 5 eV. The sphere's plasmon needs ε₁ near −3.5 and a small ε₂.", "From 6.58 eV to 7.12 eV, ε₁ is negative for one polarisation and positive for another. But to count as hyperbolic it has to be larger in size than ε₂ in both, and no such range is 0.05 eV wide. Within that stretch it comes nearest at 6.90 eV, where ε is −0.41 + 3.9i across c and 0.37 + 3.6i along c."]}, "run_times": {"this_property": ["r²SCAN single point with independent-particle optics (18 atoms, 275 k-points, 316 bands, k·p interpolation between the k-points): 7.4 min on 4 vCPUs (Intel Xeon)."]}}